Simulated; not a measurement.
{"formula": "ScHfFe2", "space_group": "Fm-3m", "property": "relaxed structure and formation energy", "method": {"name": "r²SCAN", "program": "dft", "known_error": "On magnetic metals in our tests, it missed measured formation enthalpies by 0.08 eV per atom and volumes by 2% on average. Its competing phases and elements may have used any of our builds. Put on one zero, their energies agreed within 0.13 meV per atom in nine of ten, but about one magnetic run in fifty ended in another state."}, "notes": ["A learned potential took the relaxation's first steps, and DFT finished it. No distortion of lower symmetry was looked for, except any that an order of spins or orbitals brings, so the crystal may be unstable against one.", "The values with spin–orbit coupling rest on a further run, with no atom moved and the spins started along c. All the others leave it out.", "The hull is built from a list of measured and predicted phases of these elements, in the same method. Most of those were relaxed by a learned potential and then loosely by DFT, which in a few left the potential's cell as it was.", "In our tests the cohesive energies of 22 transition metals missed by 0.4 eV per atom on average, and a compound carries its elements' errors in proportion.", "The states at the Fermi level are averaged over about 0.1 eV.", "The formation energy is relative to hcp Sc (ferromagnetic in r²SCAN, unlike the real metal; the moments lower that metal by about 40 meV per Sc atom), hcp Hf and ferromagnetic bcc Fe.", "Our list of phases has no other structure of this formula, so none was compared.", "r²SCAN puts the magnetic metals Cr, Fe and Co too low in energy beside many of their compounds, so one that has been made can seem unstable, most of all where that element is among its competing phases. In our tests, the formation energies of CoSb, Co₂P, Zr₂Co, HfCo₂, FeGe, FeSi and Cr₃Si lay about 0.1 to 0.2 eV per atom above measured ones, but those of Pt's alloys with Cr or Fe (CrPt₃, FePt, FePt₃ and Fe₃Pt) lay about as far below.", "r²SCAN can give a metal moments that are too large, or that the real one lacks, and can choose the wrong order."], "caution": "Some of these results are doubtful; see the notes after them.", "values": {"formation_energy_eV_per_atom": 0.022, "energy_above_hull_meV_per_atom": 214, "cohesive_energy_eV_per_atom": 4.91, "band_gap_eV": 0.0, "states_at_fermi_level_per_eV_per_atom": 1.15, "unenhanced_sommerfeld_coefficient_mJ_per_K2_per_mol_of_atoms": 2.71, "density_g_per_cm3": 8.72, "volume_Å3_per_atom": 15.95, "magnetic_order": "antiferromagnetic", "kind_of_order_is_decided_in_this_method": true, "net_moment_μB_per_formula_unit": 0.0, "formation_energy_with_spin_orbit_eV_per_atom": 0.015, "band_gap_with_spin_orbit_eV": 0.0, "states_at_fermi_level_with_spin_orbit_per_eV_per_atom": 1.17, "dimensions_of_bonding": 3, "is_polar": false, "nearest_neighbours_Å": {"Hf–Fe": 2.75, "Sc–Fe": 2.75}, "neighbours": {"Sc": "8 Fe at 2.75 Å and 6 Hf at 3.17 Å", "Hf": "8 Fe at 2.75 Å and 6 Sc at 3.17 Å", "Fe": "4 Hf at 2.75 Å, 4 Sc at 2.75 Å and 6 Fe at 3.17 Å"}, "lowest_mixture_of_other_formulas": [{"formula": "HfFe2", "space_group": "Fd-3m", "share_of_atoms": 0.75, "formation_energy_eV_per_atom": -0.256, "structure_is_from": "the Materials Project"}, {"formula": "Sc", "share_of_atoms": 0.25}], "energy_above_that_mixture_meV_per_atom": 214}, "structure": {"cell": {"a": 6.343}, "sites": [["Sc", "4a", 0, 0, 0], ["Hf", "4b", 0.5, 0.5, 0.5], ["Fe", "8c", 0.25, 0.25, 0.25]], "relaxed_in": "r²SCAN", "before_relaxation": {"source": "a calculated one from the Alexandria database", "space_group": "Fm-3m", "cell": {"a": 6.235}, "sites": [["Sc", "4a", 0, 0, 0], ["Hf", "4b", 0.5, 0.5, 0.5], ["Fe", "8c", 0.25, 0.25, 0.25]]}}, "notes_on_the_results": {"notes": ["The relaxed crystal is itself among the listed phases, one built by analogy with a form of ScHfCo₂.", "In its magnetic order, a distortion strains the crystal by up to 0.3%, which is averaged out in the structure that is given."]}, "run_times": {"relaxation_and_ground_state": ["The learned potential PET-OMat, first guess at the structure, which DFT may not use (4 atoms): 8 s on 4 vCPUs (AMD EPYC).", "r²SCAN single point, 6 runs (spin-polarised): from 9 s (4 atoms, 6×6×6 k-mesh) to 56 s (8 atoms, 216 k-points, light settings) on 4 vCPUs (Intel Xeon), summing to 2.0 min.", "r²SCAN relaxation, 3 runs (4 atoms): from 6 s (8×8×8 k-mesh, 5 steps) to 19 s (9×9×9 k-mesh, spin-polarised, 6 steps) on 4 vCPUs (Intel Xeon), summing to 43 s.", "r²SCAN relaxation, 4 runs (spin-polarised): from 8 s (8 atoms, 256 k-points, 6 steps) to 29 s (8 atoms, 1,728 k-points, 4 steps) on 16 vCPUs (AMD EPYC), summing to 61 s.", "r²SCAN single point, 10 runs (light settings): from 6 s (4 atoms, 8×8×8 k-mesh) to 47 s (8 atoms, 256 k-points, spin-polarised) on 4 vCPUs (Intel Xeon), summing to 3.6 min.", "r²SCAN single point (8 atoms, 1,728 k-points, spin-polarised): 23 s on 16 vCPUs (AMD EPYC).", "r²SCAN single point with band energies (8 atoms, 1,728 k-points, bands at 186 k-points, spin-polarised): 33 s on 16 vCPUs (AMD EPYC).", "r²SCAN single point with density of states (8 atoms, 245 k-points, 1,960-point k-mesh for the density of states, spin-polarised): 11 s on 16 vCPUs (AMD EPYC).", "r²SCAN+SOC single point with density of states (8 atoms, 245 k-points, 1,960-point k-mesh for the density of states): 31 s on 16 vCPUs (AMD EPYC).", "Together these used 68 vCPU-minutes."]}}